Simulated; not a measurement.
{"formula": "Pd15Cu4Ag", "space_group": "P4/mmm", "property": "magnetic ground state among collinear orders", "method": {"name": "r²SCAN", "program": "dft", "known_error": "On metals with no moment on V to Ni or in an f shell in our tests, it told rightly whether a magnet has a net moment or is an antiferromagnet in 4 of 7, gave moments to 7 of 18 that have no magnetic order, and made weak magnets' moments several times too large. Its competing phases and elements may have used any of our builds. Put on one zero, their energies agreed within 0.13 meV per atom in nine of ten, but about one magnetic run in fifty ended in another state."}, "structure": {"cell": {"a": 3.871, "c": 19.204}, "sites": [["Pd", "1a", 0, 0, 0], ["Pd", "2e", 0, 0.5, 0.5], ["Pd", "2g", 0, 0, 0.2045], ["Pd", "2g", 0, 0, 0.4014], ["Pd", "4i", 0, 0.5, 0.1061], ["Pd", "4i", 0, 0.5, 0.3029], ["Cu", "2h", 0.5, 0.5, 0.2043], ["Cu", "2h", 0.5, 0.5, 0.4015], ["Ag", "1c", 0.5, 0.5, 0]], "relaxed_in": "r²SCAN", "starting_structure": "a calculated one from the Alexandria database"}, "values": {"magnetic_order": "none", "kind_of_order_is_decided_in_this_method": true, "net_moment_μB_per_formula_unit": 0.0}, "ground_state": {"method": "r²SCAN", "program": "dft", "energy_above_hull_meV_per_atom": 3}, "notes_on_the_results": {"notes": ["Weak moments appear on a coarse mesh of k-points, but not on the finest."]}}